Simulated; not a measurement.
{"title": "an adsorbed W atom taking O from the terrace, and leaving as WO, on W(110) with 1 O on the cell's terrace", "sort": "a metal adatom's uptake of a ligand, and its desorption", "process": "chemical etching, by neutral molecules or atoms in a vacuum, with no ions, light or solvent", "equation": "*W + *O → WO(g)", "notation": "A star marks an atom or group that is bound to the metal, and (g) one molecule in the gas. The adatom is written with every ligand that touches it, whether or not that also touches the terrace.", "surface": "W(110), with one W adatom as *W, and 1 further O on the terrace in each cell (0.9 per nm²). A learned potential relaxed 240 arrangements, and DFT 3 of the lowest that have just those ligands on the adatom, a further O near it and a whole terrace. The lowest that kept those ligands and the terrace in DFT is used, and another form may be lower.", "series": [{"series": "A metal's adatom takes a ligand from the terrace and desorbs (the element that it takes: O; the atoms of that element that it already has: 0; its other ligands, which are O atoms: 0; the atoms of that element on the cell's terrace: 1)", "what_changes": "the metal and its face", "here": "W on W(110)"}, {"series": "A metal's adatom takes a ligand from the terrace and desorbs (the metal and its face: W on W(110); the atoms of that element that it already has: 0; its other ligands, which are O atoms: 0; the atoms of that element on the cell's terrace: 1)", "what_changes": "the element that it takes", "here": "O"}, {"series": "A metal's adatom takes a ligand from the terrace and desorbs (the metal and its face: W on W(110); the element that it takes: O; its other ligands, which are O atoms: 0; the atoms of that element on the cell's terrace: 1)", "what_changes": "the atoms of that element that it already has", "here": 0}], "method": {"slab": "The slab was cut from the bulk crystal, with 4 atomic layers. The lowest 2 are held at the bulk's places. For this record DFT relaxed all but the 32 held atoms of the slab's 66 (W₆₅O), in a periodic cell of 10.95 by 10.95 Å at 109° (1.13 nm²) that is 22.5 Å high.", "dft": "Plane-wave PAW DFT, with a cutoff of 540 eV (around which the plane waves fade out), a 3×3 mesh of k-points centred on Γ, Gaussian smearing of 0.2 eV and a dipole correction. Each gas is one molecule in a box, at the same cutoff. Structures were converged on r²SCAN+rVV10's own forces, to 0.03 eV/Å unless a doubt says otherwise, by our optimiser, in which a learned potential only chooses the next point. Each energy is then a single point with a search for lower electronic states, magnetic ones included. The values in rev-vdW-DF2 and RPBE are such single points on r²SCAN+rVV10's structures, and not those methods' own minima or saddles. RPBE has no dispersion term, so can put a state that dispersion binds, as it does a large adsorbed molecule, far too high.", "search": "Paths were searched with the potential PET-MAD (PET-MAD-S 1.6, learned from r²SCAN without spin), with D3(BJ) added. From 2 choices of reacting atoms it relaxed 96 poses with the bonds half made, tried to climb from 5 of them to saddles, and drove the bonds from 10 other starts, and found 13 paths, repeats included. The choices were of these sorts: with O pulled along the terrace; with O pulled off the terrace. 6 of the lowest paths were then tried in DFT. Each saddle has a negative curvature in DFT, and was followed down on both sides. A lower path, or another reaction altogether, may exist. Beside those counts, a second search from 24 new starts, with another learned potential, offered DFT two further paths. The path from those searches leaves out a move of over 1 Å on the terrace. So a learned potential tried 173 hops, turns and uptakes, in search of a whole route, with any minima that the terrace's symmetry or an exchange of like atoms relates taken as one. DFT sized 1 route, by a few steps of relaxation at new minima, and across the proposed modes of new saddles. The record gives the best that DFT then followed, with each saddle converged and followed down on both sides. ", "zero_point_terms": "They are harmonic, from the vibrations of 8 atoms at and around the reacting bonds, with all the others held.", "warnings": "The optimiser's points go through the program's interface for dynamics, which can warn of a trajectory's energy whenever the search jumps to an unrelated structure. A real change of electronic state at a given structure shows against its single point, and is then listed as a doubt."}, "known_errors": ["This sort of step hasn't been checked against measurements. In a related check of 14 measured bonds of H, O, Cl and I atoms to metals, r²SCAN+rVV10 overbound by a mean 12% (28% in the four with a halogen), where RPBE erred by 5%.", "In 25 such steps whose site and path were searched again, from other seeds and harder, the barrier moved by a mean 0.09 eV (16%). It fell by 0.1 to 0.2 eV in four, and rose by 0.1 to 0.5 eV in six. ", "Energies are electronic ones, extrapolated to no smearing, with no zero-point, thermal or entropy terms and no spin–orbit coupling. They hold for this slab and coverage, and the slab's size wasn't varied for this case.", "The adatom stands for one that a step edge, an ion or earlier etching has supplied, and the cost of making it isn't included. Real metals often etch through a thicker reacted layer, or as dimers and trimers, which weren't calculated."], "doubts": ["Some of these results are doubtful; see the notes after them."], "reacting_bonds": {"mechanism_searched": "The adatom binds one more O, which may also stay bound to the terrace. The path ends at the adsorbed WO, if that has a minimum, and the desorption is then given only as an energy.", "bonds_to_form": ["W65–O66"], "bonds_free_to_break_or_stay": ["W57–O66", "W60–O66", "W61–O66"]}, "outcome": "Two saddles were found on the path. The step's largest rise is from the surface before the step to the products apart. The barrier's saddle is that of the approach across the terrace, with the new bond's atoms still 3.2 Å apart. At the path's end the new ligand is on 3 terrace atoms.", "values": [{"quantity": "barrier", "definition": "The energy of saddle 2 less that of the surface before the step. It's the path's largest rise from a minimum to a later saddle.", "eV": {"r²SCAN+rVV10": 0.95, "rev-vdW-DF2": 0.91, "RPBE": 0.91}, "agreement": "The slab's 2 methods with dispersion span 0.04 eV, or 4% of r²SCAN+rVV10's value.", "zero_point_term_to_add_eV": {"r²SCAN+rVV10": -0.02}}, {"quantity": "reverse barrier", "definition": "The energy of saddle 2 less that of the path's end. It's the largest such rise on the way back from the path's end, from a minimum that has the new bond, and before any clearly lower one that lacks it.", "eV": {"r²SCAN+rVV10": 0.14, "rev-vdW-DF2": 0.14, "RPBE": 0.09}, "agreement": "The slab's 2 methods with dispersion span 0.00 eV, or 0% of r²SCAN+rVV10's value.", "zero_point_term_to_add_eV": {"r²SCAN+rVV10": -0.01}}, {"quantity": "largest rise", "definition": "Each method's own largest rise from one state to a later one, between the reactants and the products, among the states that it calculated. In r²SCAN+rVV10 it's from the surface before the step to the products apart.", "eV": {"r²SCAN+rVV10": 7.34, "rev-vdW-DF2": 6.89, "RPBE": 5.85}, "agreement": "The slab's 2 methods with dispersion span 0.45 eV, or 6% of r²SCAN+rVV10's value.", "zero_point_term_to_add_eV": {"r²SCAN+rVV10": -0.04}}, {"quantity": "reaction energy", "definition": "The energy of the products apart less that of the surface before the step. It's negative where the step releases energy. The surface after was relaxed from an earlier path's end, and may not be in its lowest form.", "eV": {"r²SCAN+rVV10": 7.34, "rev-vdW-DF2": 6.89, "RPBE": 5.85}, "agreement": "The slab's 2 methods with dispersion agree on the sign, and span 0.45 eV, or 6% of r²SCAN+rVV10's value. RPBE, without dispersion, has the same sign as r²SCAN+rVV10.", "zero_point_term_to_add_eV": {"r²SCAN+rVV10": -0.04}}, {"quantity": "reaction energy before anything leaves", "definition": "The energy of the path's end less that of the surface before the step. The path's end may not be the adsorbed product's lowest form.", "eV": {"r²SCAN+rVV10": 0.81, "rev-vdW-DF2": 0.77, "RPBE": 0.81}, "agreement": "The slab's 2 methods with dispersion agree on the sign, and span 0.04 eV, or 5% of r²SCAN+rVV10's value. RPBE, without dispersion, has the same sign as r²SCAN+rVV10.", "zero_point_term_to_add_eV": {"r²SCAN+rVV10": -0.01}}, {"quantity": "desorption energy of what leaves", "definition": "The energy of the products apart less that of the path's end. It includes the surface's relaxation afterwards, and no barrier to it was searched for. The path's end may not be the adsorbed product's lowest form.", "eV": {"r²SCAN+rVV10": 6.54, "rev-vdW-DF2": 6.12, "RPBE": 5.03}, "agreement": "The slab's 2 methods with dispersion agree on the sign, and span 0.42 eV, or 6% of r²SCAN+rVV10's value. RPBE, without dispersion, has the same sign as r²SCAN+rVV10.", "zero_point_term_to_add_eV": {"r²SCAN+rVV10": -0.03}}, {"quantity": "reaction energy to the lowest adsorbed product found", "definition": "The energy of the lowest adsorbed product of a separate search, to which no path is given, less that of the surface before the step. In it the adatom is on 4 terrace atoms, and has O at 1.84 Å (on 1 terrace atom).", "eV": {"r²SCAN+rVV10": 0.63, "rev-vdW-DF2": 0.5, "RPBE": 0.36}, "agreement": "The slab's 2 methods with dispersion agree on the sign, and span 0.13 eV, or 21% of r²SCAN+rVV10's value. RPBE, without dispersion, has the same sign as r²SCAN+rVV10."}, {"quantity": "desorption energy from the lowest adsorbed product found", "definition": "The energy of the products apart less that of this adsorbed product. No barrier to it was searched for.", "eV": {"r²SCAN+rVV10": 6.71, "rev-vdW-DF2": 6.39, "RPBE": 5.49}, "agreement": "The slab's 2 methods with dispersion agree on the sign, and span 0.32 eV, or 5% of r²SCAN+rVV10's value. RPBE, without dispersion, has the same sign as r²SCAN+rVV10."}], "rate_constants": {"about": "log₁₀ of rates in s⁻¹ over one saddle at one site, by harmonic transition-state theory. Each takes its method's energies, and r²SCAN+rVV10's quantum vibrations of the atoms that the zero-point terms cover, with those under 50 cm⁻¹ raised to that. The spread is that of the methods with dispersion. It isn't the whole error, since tunnelling, other paths, anharmonic motion and the other atoms' entropy are left out. None is given where a barrier is too low for the theory, or from a molecule that the method binds by under 3kT. They haven't been checked against measurements, and aren't rates of growth or etching.", "tables": [{"of": "From the surface before the step over saddle 2. The products lie above this saddle, so the whole step can be far slower.", "rates": [{"celsius": 25, "log10_per_second": {"r²SCAN+rVV10": -2.9, "rev-vdW-DF2": -2.3, "RPBE": -2.2}, "spread_in_decades": 0.6}, {"celsius": 250, "log10_per_second": {"r²SCAN+rVV10": 3.9, "rev-vdW-DF2": 4.3, "RPBE": 4.3}, "spread_in_decades": 0.4}, {"celsius": 600, "log10_per_second": {"r²SCAN+rVV10": 7.6, "rev-vdW-DF2": 7.8, "RPBE": 7.8}, "spread_in_decades": 0.2}]}, {"of": "Backwards from the path's end over saddle 2.", "rates": [{"celsius": 25, "log10_per_second": {"r²SCAN+rVV10": 10.6, "rev-vdW-DF2": 10.6, "RPBE": 11.4}, "spread_in_decades": 0.0}, {"celsius": 250, "log10_per_second": {"r²SCAN+rVV10": 11.6, "rev-vdW-DF2": 11.6, "RPBE": 12.1}, "spread_in_decades": 0.0}, {"celsius": 600, "log10_per_second": {"r²SCAN+rVV10": 12.2, "rev-vdW-DF2": 12.2, "RPBE": null}, "spread_in_decades": 0.0}]}]}, "notes": ["In rev-vdW-DF2 the atoms' moments differ much from r²SCAN+rVV10's in the leaving gas.", "In RPBE the atoms' moments differ much from r²SCAN+rVV10's in the leaving gas."], "states": {"about": "All of these are r²SCAN+rVV10's, unless a key names another method. An atom's number is its place in the cell, and a bonded neighbour is any atom within about 1.3 times the sum of the covalent radii, which at a saddle can be a mere contact. Energies count from the surface before the step, with any arriving gas far away. An imaginary wavenumber is from DFT's curvature along a direction that the optimiser's model gave, so its size is a lower limit. Where a molecule has no bound empty level, its LUMO is a state of its box. A d band's centre is taken from 10 eV below the Fermi level to 5 eV above. The dipole is the whole cell's, and is positive where its positive end is on top.", "in_order": [{"state": "the surface before the step", "is": "a minimum", "energy_eV": 0.0, "lengths_Å": {"W65–O66": 4.0, "W57–O66": 2.06, "W60–O66": 3.76, "W61–O66": 2.04}, "bonded_neighbours_Å": {"W57": "O66 2.06, 10 W at 2.71 to 3.18", "W60": "10 W at 2.66 to 3.18", "W61": "O66 2.04, 11 W at 2.67 to 3.31", "W65": "W49 2.46, W64 2.46, W52 2.72, W61 2.76", "O66": "W61 2.04, W57 2.06, W62 2.06"}, "bader_charges_e": {"W57": 0.28, "W60": -0.06, "W61": 0.48, "W65": -0.19, "O66": -1.18}, "work_function_eV": 4.41, "d_band_centres_from_the_fermi_level_eV": {"W57": -0.39, "W60": -0.21, "W61": -0.35, "W65": 0.06}, "dipole_e_Å": 0.42}, {"state": "the path's start", "is": "a minimum", "energy_eV": 0.0, "lengths_Å": {"W65–O66": 4.0, "W57–O66": 2.06, "W60–O66": 3.76, "W61–O66": 2.04}}, {"state": "saddle 1", "is": "a saddle", "energy_eV": 0.7, "lengths_Å": {"W65–O66": 3.65, "W57–O66": 1.92, "W60–O66": 2.96, "W61–O66": 1.96}, "angles_deg": {"W57–O66–W65": 138, "W60–O66–W65": 83, "W61–O66–W65": 50}, "imaginary_wavenumber_per_cm": 177, "bonded_neighbours_Å": {"W57": "O66 1.92, 10 W at 2.69 to 3.20", "W60": "10 W at 2.64 to 3.23", "W61": "O66 1.96, 11 W at 2.69 to 3.30", "W65": "W49 2.45, W64 2.46, W52 2.68, W61 2.81", "O66": "W57 1.92, W61 1.96"}, "bader_charges_e": {"W57": 0.41, "W60": -0.04, "W61": 0.56, "W65": -0.17, "O66": -1.1}, "work_function_eV": 4.45, "dipole_e_Å": 0.39, "other_bonds_since_the_reactants": "W62–O66 parted"}, {"state": "intermediate 1", "is": "a minimum", "energy_eV": 0.08, "lengths_Å": {"W65–O66": 3.57, "W57–O66": 2.01, "W60–O66": 2.06, "W61–O66": 2.07}, "bonded_neighbours_Å": {"W57": "O66 2.01, 10 W at 2.66 to 3.19", "W60": "O66 2.06, 10 W at 2.70 to 3.17", "W61": "O66 2.07, 11 W at 2.73 to 3.26", "W65": "W49 2.44, W64 2.45, W52 2.69, W61 2.87", "O66": "W57 2.01, W60 2.06, W61 2.07"}, "bader_charges_e": {"W57": 0.32, "W60": 0.29, "W61": 0.46, "W65": -0.18, "O66": -1.17}, "work_function_eV": 4.44, "dipole_e_Å": 0.39, "other_bonds_since_the_reactants": "W62–O66 parted"}, {"state": "saddle 2", "is": "a saddle", "energy_eV": 0.95, "lengths_Å": {"W65–O66": 3.25, "W57–O66": 2.66, "W60–O66": 1.99, "W61–O66": 2.05}, "angles_deg": {"W57–O66–W65": 144, "W60–O66–W65": 127, "W61–O66–W65": 73}, "imaginary_wavenumber_per_cm": 183, "bonded_neighbours_Å": {"W57": "10 W at 2.68 to 3.18", "W60": "O66 1.99, 10 W at 2.68 to 3.27", "W61": "O66 2.05, 11 W at 2.68 to 3.30", "W65": "W49 2.47, W52 2.48, W64 2.53, W61 3.30", "O66": "W60 1.99, W61 2.05, W64 2.41"}, "bader_charges_e": {"W57": 0.03, "W60": 0.28, "W61": 0.35, "W65": -0.14, "O66": -1.16}, "work_function_eV": 4.44, "dipole_e_Å": 0.4, "other_bonds_since_the_reactants": "W64–O66 formed, and W62–O66 parted"}, {"state": "the path's end", "is": "a minimum", "energy_eV": 0.81, "lengths_Å": {"W65–O66": 2.22, "W57–O66": 3.37, "W60–O66": 2.17, "W61–O66": 2.14}, "bonded_neighbours_Å": {"W57": "10 W at 2.67 to 3.15", "W60": "O66 2.17, 10 W at 2.71 to 3.20", "W61": "O66 2.14, 11 W at 2.69 to 3.22", "W65": "O66 2.22, W64 2.45, W49 2.46, W52 2.69, W61 2.94", "O66": "W64 2.12, W61 2.14, W60 2.17, W65 2.22"}, "bader_charges_e": {"W57": -0.03, "W60": 0.21, "W61": 0.31, "W65": 0.09, "O66": -1.2}, "work_function_eV": 4.48, "dipole_e_Å": 0.37, "other_bonds_since_the_reactants": "W64–O66 formed, and W62–O66 parted"}, {"state": "the surface after the step", "is": "a minimum", "bonded_neighbours_Å": {"W57": "10 W at 2.68 to 3.16", "W60": "10 W at 2.68 to 3.16", "W61": "10 W at 2.68 to 3.16"}, "bader_charges_e": {"W57": -0.06, "W60": -0.06, "W61": -0.06}, "work_function_eV": 4.99, "dipole_e_Å": 0.06}, {"state": "the leaving gas", "is": "a molecule of WO", "lengths_Å": {"W65–O66": 1.65}, "bonded_neighbours_Å": {"W65": "O66 1.65", "O66": "W65 1.65"}, "bader_charges_e": {"W65": 0.79, "O66": -0.79}, "homo_lumo_gap_eV": {"r²SCAN+rVV10": 2.41}}]}, "structures": {"about": "Positions in Å of the reacting groups and the atoms that hold them, with the vacuum along +z. The minima and saddles are r²SCAN+rVV10's. The slab is periodic in its plane, so two bonded atoms may be printed a cell apart.", "the path's start": "W49 3.69 5.20 12.65; W52 4.53 2.60 12.75; W57 -1.81 5.17 12.70; W60 -0.94 2.58 12.63; W61 1.02 5.09 12.82; W62 0.00 7.73 12.70; W64 1.80 2.53 12.65; W65 2.82 3.81 14.48; O66 -0.40 6.09 13.88", "saddle 1": "W49 3.69 5.19 12.65; W52 4.54 2.59 12.75; W57 -1.86 5.19 12.71; W60 -0.93 2.53 12.65; W61 1.01 5.10 12.84; W62 0.00 7.79 12.64; W64 1.83 2.54 12.64; W65 2.88 3.79 14.48; O66 -0.51 5.09 14.08", "saddle 2": "W49 3.67 5.19 12.65; W52 4.58 2.56 12.73; W57 -1.83 5.19 12.67; W60 -0.95 2.55 12.69; W61 0.95 5.21 12.73; W62 0.02 7.72 12.65; W64 1.82 2.59 12.72; W65 3.24 3.64 14.52; O66 0.06 3.77 13.88", "the path's end": "W49 3.65 5.18 12.66; W52 4.55 2.59 12.77; W57 -1.88 5.21 12.63; W60 -0.89 2.62 12.74; W61 0.89 5.17 12.75; W62 0.00 7.71 12.65; W64 1.85 2.49 12.59; W65 2.80 3.75 14.47; O66 0.64 3.47 14.03"}, "notes_on_the_results": {"doubts": ["The program warned of the electronic state or energy of the leaving gas (unconfirmed state)."]}, "run_times": ["search for an adatom's site with the learned potential PET-MAD and D3(BJ), 2 runs (66 atoms): 344 to 394 s each on 16 vCPUs (AMD EPYC).", "r²SCAN+rVV10 relaxation, with the learned potential PET-MAD choosing the steps, 9 runs (64 to 66 atoms): 121 to 351 s each on 16 vCPUs (AMD EPYC, AMD EPYC 9755, Intel Xeon).", "r²SCAN+rVV10 single point, with a search for lower electronic states, 15 runs (64 to 66 atoms): 401 to 1,550 s each on 16 vCPUs (AMD EPYC, AMD EPYC 9755, Intel Xeon).", "r²SCAN+rVV10 relaxations of a molecule in the DFT code, from several shapes and spins (2 atoms): 509 s on 8 vCPUs (AMD EPYC).", "search for the step's paths with the learned potential PET-MAD and D3(BJ) (66 atoms): 1,761 s on 16 vCPUs (AMD EPYC).", "starts for a second search with the learned potential PET-MAD and D3(BJ) (66 atoms): 112 s on 8 vCPUs (AMD EPYC).", "searches for saddles and their ends with a learned potential, and not DFT, 6 runs (66 atoms): 31 to 107 s each on one shared H100.", "single points on a second search's paths with the learned potential PET-MAD and D3(BJ) (66 atoms): 30 s on 4 vCPUs (Intel Xeon).", "r²SCAN+rVV10 search for saddles and their ends in the DFT code, with the learned potential PET-MAD choosing the steps, 2 runs (66 atoms): 2,406 to 4,968 s each on 16 vCPUs (AMD EPYC, AMD EPYC 9755).", "r²SCAN+rVV10 relaxation of a molecule in the DFT code, with the learned potential PET-MAD choosing the steps, 2 runs (2 atoms): 72 to 74 s each on 8 vCPUs (Intel Xeon).", "r²SCAN+rVV10 single point of a molecule in the DFT code, with a search for lower electronic states, 2 runs (2 atoms): 59 to 60 s each on 8 vCPUs (AMD EPYC, Intel Xeon).", "rev-vdW-DF2 single point of a molecule in the DFT code, with a search for lower electronic states (2 atoms): 31 s on 8 vCPUs (AMD EPYC).", "RPBE single point of a molecule in the DFT code, with a search for lower electronic states (2 atoms): 17 s on 8 vCPUs (AMD EPYC).", "rev-vdW-DF2 single point, with a search for lower electronic states, 3 runs (66 atoms): 298 to 592 s each on 16 vCPUs (AMD EPYC, AMD EPYC 9755).", "RPBE single point, with a search for lower electronic states, 3 runs (66 atoms): 273 to 593 s each on 16 vCPUs (AMD EPYC, AMD EPYC 9755, Intel Xeon).", "rev-vdW-DF2 single points on 3 structures in the DFT code, with a search for lower electronic states, 2 runs (66 atoms): 1,052 to 1,518 s each on 16 vCPUs (AMD EPYC, AMD EPYC 9755).", "RPBE single points on 3 structures in the DFT code, with a search for lower electronic states, 2 runs (66 atoms): 809 to 1,228 s each on 16 vCPUs (AMD EPYC, Intel Xeon 6975P-C).", "r²SCAN+rVV10 force constants by finite differences in the DFT code, 8 runs (64 to 66 atoms): 749 to 2,687 s each on 16 vCPUs (AMD EPYC, AMD EPYC 9755).", "r²SCAN+rVV10 force constants by finite differences in the DFT code (2 atoms): 33 s on 8 vCPUs (AMD EPYC).", "relaxations with a learned potential, and not DFT (66 atoms): 1 s on one shared H100.", "r²SCAN+rVV10 rough relaxation of a proposed saddle across its mode in the DFT code, with the learned potential PET-MAD choosing the steps, 3 runs (66 atoms): 137 to 165 s each on 16 vCPUs (AMD EPYC 9755).", "r²SCAN+rVV10 rough relaxation of a proposed minimum in the DFT code, with the learned potential PET-MAD choosing the steps, 2 runs (66 atoms): 159 to 223 s each on 16 vCPUs (AMD EPYC 9755)."]}